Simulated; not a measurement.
{"formula": "Rb3PbF7", "space_group": "Cm", "property": "relaxed structure and formation energy", "method": {"name": "r²SCAN", "program": "dft", "known_error": "On oxides and halides in our tests, it missed measured formation enthalpies by 0.07 eV per atom and volumes by 1% on average. Its competing phases and elements may have used any of our builds. Put on one zero, their energies agreed within 0.13 meV per atom in nine of ten, but about one magnetic run in fifty ended in another state."}, "notes": ["A learned potential took the relaxation's first steps, and DFT finished it. No distortion of lower symmetry was looked for, except any that an order of spins or orbitals brings, so the crystal may be unstable against one.", "The values with spin–orbit coupling rest on a further run, with no atom moved. All the others leave it out. In our tests on four compounds of Pb, formation energies lay 0.12 eV per atom below measured enthalpies on average without the coupling, and 0.03 below with it.", "The hull is built from a list of measured and predicted phases of these elements, in the same method. Most of those were relaxed by a learned potential and then loosely by DFT, which in a few left the potential's cell as it was.", "Without spin–orbit coupling, which lowers free atoms of Tl, Pb, Bi and Po, the cohesive energy is too high.", "A label such as Rb1 counts that element's sites, in the structure's order.", "The formation energy is relative to bcc Rb, fcc Pb and F₂ molecules.", "The gap of a halide in r²SCAN is typically 25 to 35% too narrow, by our tests."], "values": {"formation_energy_eV_per_atom": -2.663, "energy_above_hull_meV_per_atom": 15, "cohesive_energy_eV_per_atom": 3.68, "band_gap_eV": 3.53, "gap_is_direct": false, "least_direct_gap_eV": 3.64, "density_g_per_cm3": 4.54, "volume_Å3_per_atom": 19.84, "magnetic_order": "none", "formation_energy_with_spin_orbit_eV_per_atom": -2.636, "band_gap_with_spin_orbit_eV": 3.56, "least_direct_gap_with_spin_orbit_eV": 3.67, "dimensions_of_bonding": 3, "is_polar": true, "nearest_neighbours_Å": {"Pb–F": 2.11, "Rb–F": 2.69}, "neighbours": {"Rb1": "7 F (5 at 2.69 to 2.85 and 2 at 3.23 Å)", "Rb2": "7 F at 2.75 to 3.06 Å", "Pb": "7 F at 2.11 to 2.20 Å [PbF₇ pentagonal bipyramid]", "F1, F3 and F4": "1 Pb at 2.11 to 2.20 Å and 3 Rb at 2.74 to 2.87 Å", "F2": "1 Pb at 2.11 Å and 3 Rb (1 at 2.69 and 2 at 3.06 Å)", "F5": "1 Pb at 2.14 Å and 3 Rb (1 at 2.77, 1 at 2.85 and 1 at 3.23 Å)"}, "shortest_distances_of_other_pairs_Å": {"Rb–Rb": 3.84, "Rb–Pb": 3.95}, "lowest_mixture_of_other_formulas": [{"formula": "Rb2PbF6", "space_group": "P-3m1", "share_of_atoms": 0.818, "formation_energy_eV_per_atom": -2.636, "structure_is_by_analogy": true}, {"formula": "RbF", "space_group": "Fm-3m", "share_of_atoms": 0.182, "formation_energy_eV_per_atom": -2.87, "structure_is_from": "the Materials Project"}], "energy_above_that_mixture_meV_per_atom": 15}, "structure": {"cell": {"a": 9.235, "b": 8.693, "c": 6.968, "beta": 128.7}, "sites": [["Rb", "2a", 0, 0, 0], ["Rb", "4b", 0.0085, 0.2655, 0.5662], ["Pb", "2a", 0.5482, 0, 0.1146], ["F", "2a", 0.3752, 0, 0.2162], ["F", "2a", 0.7024, 0, 0.9857], ["F", "2a", 0.8165, 0, 0.4863], ["F", "4b", 0.1134, 0.27, 0.2582], ["F", "4b", 0.3647, 0.1511, 0.8127]], "relaxed_in": "r²SCAN", "before_relaxation": {"source": "a calculated one from the Alexandria database", "space_group": "Cm", "cell": {"a": 9.324, "b": 8.931, "c": 7.041, "beta": 128.29}, "sites": [["Rb", "2a", 0, 0, 0], ["Rb", "4b", 0.003, 0.2645, 0.5565], ["Pb", "2a", 0.5436, 0, 0.1045], ["F", "2a", 0.3753, 0, 0.217], ["F", "2a", 0.6948, 0, 0.9681], ["F", "2a", 0.8151, 0, 0.4746], ["F", "4b", 0.1098, 0.2716, 0.2473], ["F", "4b", 0.3573, 0.1493, 0.8039]]}}, "notes_on_the_results": {"notes": ["Another structure of this formula, one built by analogy in space group P4/mbm, lies 11 meV per atom above the crystal.", "The relaxed crystal is itself among the listed phases, one from Alexandria.", "No moments survive from a start with parallel spins.", "The band gap is indirect, from the zone-boundary point k = (0, 1, 0) to Γ. The least direct gap lies at Γ. Here k is in the reciprocal axes of the conventional cell."]}, "run_times": {"relaxation_and_ground_state": ["The learned potential PET-MAD, first guess at the structure, which DFT may not use (11 atoms): 14 s on 4 vCPUs (Intel Xeon).", "r²SCAN single point, 3 runs (11 atoms): from 10 s (3×3×3 k-mesh) to 40 s (180 k-points) on 4 vCPUs (Intel Xeon), summing to 81 s.", "r²SCAN relaxation (11 atoms, 48 k-points, 5 steps): 26 s on 4 vCPUs (Intel Xeon).", "r²SCAN single point with band energies (11 atoms, 48 k-points, bands at 106 k-points): 13 s on 16 vCPUs (Intel Xeon).", "r²SCAN single point with band energies (11 atoms, 48 k-points, bands at 19 k-points): 18 s on 4 vCPUs (Intel Xeon).", "r²SCAN+SOC single point with band energies (11 atoms, 3×3×3 k-mesh, bands at 12 k-points): 10 s on 16 vCPUs (Intel Xeon).", "Together these used 15 vCPU-minutes."]}}